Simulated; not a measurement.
{"formula": "Ag2PO4", "space_group": "P2_1/m", "property": "Bader charges", "method": {"name": "r²SCAN, with Bader's analysis of the density", "program": "our DFT code", "known_error": "In our tests on over 100 crystals, our DFT code's and VASP's mean charges of an element differed by 0.01 e in the median, and by about 0.3 e at most, in perchlorates, where our DFT code's match a calculation with all the electrons."}, "notes": ["Sites are numbered by element in the order of the structure's list, and are given only where an element's atoms differ by 0.05 e or more.", "A Bader charge is not an oxidation state: in a salt it's usually smaller, and in an alloy it also counts how the atoms share the space.", "Our own script averages the atoms' charges, and gives any maximum of the density on a bond between two like atoms of a non-metal or metalloid to those atoms.", "Electrons between the atoms, as in an electride, count as an atom's unless the density has a maximum there.", "The remaining notes are on the crystal's structure and ground state.", "Without a U, r²SCAN can turn an insulating oxide or halide with moments into a metal.", "r²SCAN can give a metal moments that are too large, or that the real one lacks, and can choose the wrong order."], "caution": "The crystal's structure or ground state is in some doubt; see the notes after the results.", "values": {"mean_charges_e": {"Ag": 0.89, "P": 3.84, "O": -1.4}, "charges_of_unlike_sites_e": {"Ag1": 0.92, "Ag2": 0.86, "O1": -1.45, "O2": -1.41, "O3": -1.38}, "mean_basin_volumes_Å3": {"Ag": 19.4, "P": 2.8, "O": 14.9}}, "structure": {"cell": {"a": 6.001, "b": 5.95, "c": 6.188, "beta": 107.19}, "sites": [["Ag", "2e", 0.1375, 0.25, 0.0397], ["Ag", "2e", 0.6554, 0.25, 0.3943], ["P", "2e", 0.6269, 0.25, 0.8522], ["O", "2e", 0.3725, 0.25, 0.8439], ["O", "2e", 0.793, 0.25, 0.0982], ["O", "4f", 0.3134, 0.5443, 0.2775]], "relaxed_in": "r²SCAN", "starting_structure": "a calculated one from the Alexandria database"}, "ground_state": {"method": "r²SCAN", "program": "our DFT code", "energy_above_hull_meV_per_atom": 106, "magnetic_order": "ferromagnetic", "kind_of_order_is_decided_in_this_method": false}, "notes_on_the_results": {"notes": ["The basins leave out 4% of the cell, where the density is under 0.001 electrons per bohr³.", "The remaining notes are on the crystal's structure and ground state.", "The crystal's relaxation moved far from the starting structure.", "The crystal lies 106 meV per atom above another structure of this formula, one built by analogy with a form of Ag₂SO₄, in space group Fddd.", "The magnetic order is undecided, since the lowest states are too close to rank with confidence."]}, "run_times": {"this_property": ["Our DFT code, r²SCAN single point with Bader charges (14 atoms, 448 k-points, spin-polarised): 57 s on 16 vCPUs (AMD EPYC)."]}}